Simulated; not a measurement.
{"formula": "NbSb2", "space_group": "I4/mcm", "property": "optical response and colour of a metal", "method": {"name": "r²SCAN", "program": "dft", "known_error": "In our tests on 21 metals, its reflectance near 633 nm missed the measured one by 4 percentage points in the median, but by 19 to 28 in copper, TiN and AuAl₂, and in an earlier test by 38 in VN."}, "notes": ["The spectrum is that of independent particles, without local fields or spin–orbit coupling. The free electrons' damping isn't calculated, but taken as 0.1 eV. The transitions between bands are smeared by 0.1 eV, and their lifetimes, which would smooth peaks and dips, are left out.", "A reflectance is a flat surface's at normal incidence, and the colour is that of its mirror reflection in daylight. They and ε are means over polarisations. The film is free-standing and has that mean ε, and the sunlight is AM1.5G. The sphere is far smaller than the wavelength, and a value for a range is a mean over photon energy. The dip is the lowest clear local minimum from 390 to 750 nm, and its place is only rough.", "The lowest plasmon is taken as the first energy at which ε₁ rises through zero with an ε₂ under 2, or under 5 if that zero is sharp. The strongest peak of energy loss can lie far higher. Over 8 eV ε₁ often grazes zero, so the plasmon can be many eV wide, and another zero could have counted. Its energy hasn't been tested against measurement."], "caution": "The crystal's structure or ground state is in some doubt; see the notes after the results.", "values": {"unscreened_plasma_energy_of_free_electrons_eV": 4.04, "least_unscreened_plasma_energy_over_polarisations_eV": 3.64, "polarisation_of_plasmon_and_onset": "along c", "lowest_plasmon_eV": 18.19, "interband_onset_eV": null, "reflectance_percent": {"450 nm": 49, "550 nm": 52, "633 nm": 50, "650 nm": 50}, "permittivity_at_633_nm": {"ε1": 14, "ε2": 22}, "dip_in_reflectance": {"wavelength_nm": 480, "reflectance_percent": 48}, "interband_ε2": {"0.5 eV": 54, "0.75 eV": 24, "1 eV": 13, "1.25 eV": 11, "1.5 eV": 15, "2 eV": 22, "3 eV": 21, "5 eV": 15}, "colour_CIELAB": {"L*": 76, "a*": -1, "b*": 2, "C*": 2}, "sunlight_absorbed_by_an_opaque_piece_percent": 48, "daylight_through_a_10_nm_film_percent": 19, "width_of_hyperbolic_range_eV": 0.0, "absorption_of_a_small_sphere_in_water_um2_per_um3": {"400 to 700 nm": 8.8, "700 to 1350 nm": 5.7}, "mean_interband_ε2_from_800_to_2500_nm": 20}, "structure": {"cell": {"a": 6.72, "c": 5.903}, "sites": [["Nb", "4a", 0, 0, 0.25], ["Sb", "8h", 0.1516, 0.6516, 0]], "relaxed_in": "r²SCAN", "starting_structure": "a calculated one from the Alexandria database"}, "ground_state": {"method": "r²SCAN", "program": "dft", "energy_above_hull_meV_per_atom": 103, "magnetic_order": "none"}, "notes_on_the_results": {"notes": ["The free electrons' plasma energy is 4.04 eV (3.6 across c and 4.7 along c). The plasmon is given for light polarised along c, where the crystal conducts best. That polarisation's ε₁ first rises through zero at 1.14 eV, but with an ε₂ of 9.7 that is too damped to count as a plasmon. The lowest zero that is sharp, or has little loss, is the plasmon at 18.19 eV.", "Up to 8 eV, the mean ε₂ of the transitions between bands has local peaks of 24 at 4.2 eV and 5.3 at 7.4 eV. For light polarised along c, the ε₂ of the transitions between bands is already over 1 at 0.3 eV, the lowest energy that is looked at, so no onset is given. A clear window, in which it stays under 1 just above the plasmon, is looked for only where the plasmon lies under 5 eV.", "Between 0.5 and 5 eV, a small sphere of it in water absorbs with its most prominent peak at 1.10 eV, where its cross-section for each volume is 9.1 μm² per μm³ and ε is −2.7 + 11i for the polarisation that absorbs most. By 5 eV that cross-section has risen further, to 32. The sphere's plasmon needs ε₁ near −3.5 and a small ε₂.", "From 3.80 eV to 4.13 eV, ε₁ is negative for one polarisation and positive for another, and that is the widest of several such stretches. But to count as hyperbolic it has to be larger in size than ε₂ in both, and no such range is 0.05 eV wide. Within that stretch it comes nearest at 4.05 eV, where ε is 2.7 + 25i across c and −2.4 + 22i along c.", "The remaining notes are on the crystal's structure and ground state.", "The crystal lies 103 meV per atom above another structure of this formula, a measured one (COD 2009932) in space group C2/m."]}, "run_times": {"this_property": ["r²SCAN single point with independent-particle optics (6 atoms, 8×8×8 k-mesh, 93 bands, k·p interpolation between the k-points): 78 s on 4 vCPUs (Intel Xeon)."]}}